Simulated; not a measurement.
{"formula": "Sr2Ag2Sn", "space_group": "P4/mbm", "property": "optical response and colour of a metal", "method": {"name": "r²SCAN", "program": "dft", "known_error": "In our tests on 21 metals, its reflectance near 633 nm missed the measured one by 4 percentage points in the median, but by 19 to 28 in copper, TiN and AuAl₂, and in an earlier test by 38 in VN."}, "notes": ["The spectrum is that of independent particles, without local fields or spin–orbit coupling. The free electrons' damping isn't calculated, but taken as 0.1 eV. The transitions between bands are smeared by 0.1 eV, and their lifetimes, which would smooth peaks and dips, are left out.", "A reflectance is a flat surface's at normal incidence, and the colour is that of its mirror reflection in daylight. They and ε are means over polarisations. The film is free-standing and has that mean ε, and the sunlight is AM1.5G. The sphere is far smaller than the wavelength, and a value for a range is a mean over photon energy.", "r²SCAN puts the filled d bands of Ag too high, so any transitions from them begin too low, in a true metal by some tenths of an eV.", "The lowest plasmon is taken as the first energy at which ε₁ rises through zero with an ε₂ under 2, or under 5 if that zero is sharp. The strongest peak of energy loss can lie far higher. Over 8 eV ε₁ often grazes zero, so the plasmon can be many eV wide, and another zero could have counted. Its energy hasn't been tested against measurement."], "caution": "The crystal's structure or ground state is in some doubt; see the notes after the results.", "structure": {"cell": {"a": 8.042, "c": 4.396}, "sites": [["Sr", "4g", 0.1837, 0.6837, 0], ["Ag", "4h", 0.3802, 0.8802, 0.5], ["Sn", "2b", 0, 0, 0.5]], "relaxed_in": "r²SCAN", "starting_structure": "a calculated one from the Alexandria database"}, "values": {"unscreened_plasma_energy_of_free_electrons_eV": 3.83, "least_unscreened_plasma_energy_over_polarisations_eV": 2.85, "polarisation_of_plasmon_and_onset": "along c", "lowest_plasmon_eV": 10.69, "interband_onset_eV": null, "reflectance_percent": {"450 nm": 48, "550 nm": 51, "633 nm": 59, "650 nm": 59}, "permittivity_at_633_nm": {"ε1": -6.8, "ε2": 13}, "interband_ε2": {"0.5 eV": 77, "0.75 eV": 56, "1 eV": 21, "1.25 eV": 15, "1.5 eV": 16, "2 eV": 13, "3 eV": 6.8, "5 eV": 3.3}, "plasmonic_quality_−ε1/ε2_at_633_nm": 0.5, "colour_CIELAB": {"L*": 78, "a*": 5, "b*": 4, "C*": 7}, "sunlight_absorbed_by_an_opaque_piece_percent": 38, "daylight_through_a_10_nm_film_percent": 37, "width_of_hyperbolic_range_eV": 0.0, "absorption_of_a_small_sphere_in_water_um2_per_um3": {"400 to 700 nm": 27, "700 to 1350 nm": 7.6}, "mean_interband_ε2_from_800_to_2500_nm": 34}, "ground_state": {"method": "r²SCAN", "program": "dft", "energy_above_hull_meV_per_atom": 105, "magnetic_order": "none"}, "notes_on_the_results": {"notes": ["The free electrons' plasma energy is 3.83 eV (2.9 across c and 5.3 along c). The plasmon is given for light polarised along c, where the crystal conducts best. That polarisation's ε₁ first rises through zero at 2.40 eV, but with an ε₂ of 3.9 that is too damped to count as a plasmon. With such a loss a zero counts only if its width is under a fifth of its energy, and this one's width is 0.87 eV. The lowest zero that is sharp, or has little loss, is the plasmon at 10.69 eV.", "Up to 8 eV, the mean ε₂ of the transitions between bands has a local peak of 80 at 0.6 eV. For light polarised along c, the ε₂ of the transitions between bands is already over 1 at 0.3 eV, the lowest energy that is looked at, so no onset is given. A clear window, in which it stays under 1 just above the plasmon, is looked for only where the plasmon lies under 5 eV.", "At 633 nm, by axis, ε is −8.4 + 17i across c and −3.4 + 5.4i along c. Depending on the polarisation, it reflects 63% across c and 50% along c, a contrast of 12 points by the unrounded values.", "The absorption of a small sphere of it in water has no strong, clear peak between 0.5 and 5 eV, but rises to 100 μm² per μm³ by 5 eV. The sphere's plasmon needs ε₁ near −3.5 and a small ε₂.", "From 2.41 eV to 3.89 eV, ε₁ is negative for one polarisation and positive for another, and that is the widest of several such stretches. But to count as hyperbolic it has to be larger in size than ε₂ in both, and no such range is 0.05 eV wide. Within that stretch it comes nearest at 2.68 eV, where ε is −6.2 + 10i across c and 1.8 + 5.1i along c.", "The remaining notes are on the crystal's structure and ground state.", "Another structure of this formula, one from OQMD in space group C2/c, lies 95 meV per atom below the crystal."]}, "run_times": {"this_property": ["r²SCAN single point with independent-particle optics (10 atoms, 216 k-points, 172 bands, k·p interpolation between the k-points): 2.3 min on 4 vCPUs (Intel Xeon)."]}}